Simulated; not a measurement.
{"formula": "KIrF5", "space_group": "C2/c", "property": "magnetic ordering temperature, exchange couplings and magnons", "method": {"name": "r²SCAN fit to collinear orders' energies, with a classical Monte Carlo", "program": "The DFT code and UppASD 6.0.2", "known_error": "On insulators in our tests, it came within a quarter of the measured ordering temperature for 8 of 17, and was mostly too high."}, "notes": ["The couplings are from the energies of collinear orders, with the relaxed crystal held. 14 runs were made, in cells of up to 28 atoms. The k-meshes have 48 to 96 points.", "The magnons are from linear spin-wave theory without anisotropy.", "The Curie–Weiss temperature is much rougher than an ordering temperature, and can have the wrong sign where couplings compete.", "A coupling's neighbours are the number of such pairs that an atom of its first site has, on average.", "With the same couplings, quantum spins S would have mean-field and Curie–Weiss temperatures (S + 1)/S times as large as these classical ones.", "The values leave out spin–orbit coupling.", "The remaining notes are on the crystal's structure and ground state.", "With spin–orbit coupling a gap in r²SCAN is usually too narrow, so it needn't be nearer the real one than the gap without.", "The magnetic orders were compared without spin–orbit coupling, which is strong on Ir, and can change which is lowest.", "r²SCAN can choose the wrong magnetic order, or give one to a crystal that really has none."], "caution": "The crystal's structure or ground state is in some doubt; see the notes after the results.", "structure": {"cell": {"a": 7.581, "b": 7.656, "c": 7.387, "beta": 94.11}, "sites": [["K", "4e", 0, 0.4708, 0.25], ["Ir", "4a", 0, 0, 0], ["F", "4e", 0, 0.1026, 0.25], ["F", "8f", -0.0675, 0.2325, 0.9286], ["F", "8f", 0.2453, -0.0579, 0.489]], "relaxed_in": "r²SCAN", "starting_structure": "a calculated one from the Alexandria database"}, "values": {"neel_temperature_K": 2.7, "mean_field_temperature_K": 3.8, "curie_weiss_temperature_K": -4.0, "model_keeps_the_order": true, "magnon_bandwidth_meV": 2.0, "fastest_magnon_speed_km_per_s": 0.88, "slowest_magnon_speed_km_per_s": 0.65, "mean_spins_with_what_they_induce_μB": {"Ir": 1.0}, "chief_couplings": [{"pair": "Ir–Ir", "distance_Å": 3.69, "neighbours": 2, "spins": "opposed", "J_meV": -0.22}, {"pair": "Ir–Ir", "distance_Å": 5.39, "neighbours": 4, "spins": "opposed", "J_meV": -0.14}, {"pair": "Ir–Ir", "distance_Å": 6.38, "neighbours": 4, "spins": "parallel", "J_meV": 0.0}, {"pair": "Ir–Ir", "distance_Å": 7.39, "neighbours": 2, "spins": "parallel", "J_meV": -0.01}]}, "ground_state": {"method": "r²SCAN", "program": "dft", "energy_above_hull_meV_per_atom": 0, "magnetic_order": "antiferromagnetic"}, "notes_on_the_results": {"notes": ["They are fitted to E = −Σ J e·e over pairs of unit vectors, so a positive J favours parallel spins. There are 5 couplings, out to 7.4 Å, which take in those of longer bonds. The fit has no separate term for one bond within that reach, at 6.68 Å, so its coupling is either missing or taken in by others. The fit misses the energies by 0.00 meV per spin, where those energies span 1.0 meV per spin.", "All of one atom's couplings add up to: Ir +0.98 meV. In such a sum each counts as positive where it favours this order. In the model, parallel spins lie 1.0 meV per spin above this order, with the structure held.", "In the model this order is stable against every small turn, so no spiral, canting or other order lies lower.", "The remaining notes are on the crystal's structure and ground state.", "The crystal's relaxation moved far from the starting structure.", "Without a U, the gap in r²SCAN of a compound with moments on an open d shell can be several times too narrow."]}, "run_times": {"this_property": ["r²SCAN single point, 14 runs (spin-polarised): from 10 s (14 atoms, 96 k-points) to 54 s (28 atoms, 48 k-points) on 16 vCPUs (Intel Xeon), summing to 5.2 min.", "UppASD, classical Heisenberg Monte Carlo temperature scan with the model's ground state and spin waves (4 spins and 24 couplings per cell, supercells of some thousands of spins): 13 s on 16 vCPUs (Intel Xeon).", "Together these used 87 vCPU-minutes."]}}